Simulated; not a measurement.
{"formula": "YCuW2O8", "space_group": "P-1", "property": "point defect", "of": {"defect": "Co on Cu's site"}, "method": {"name": "HSE06 supercell at one k-point, with the atoms held where r²SCAN left them after a search in PBEsol, and corrected for its size", "program": "VASP 6.6.1, with our DFT code for the band gap and the permittivities, and pydefect 0.10.1 for the correction", "known_error": "Twelve levels of V to Ni in five semiconductors, none an oxide or halide, lay 0.2 eV too near the valence band on average and up to 0.75."}, "notes": ["Charges from +4 to 0 were calculated, in a supercell of 72 atoms whose images lie 10.0 Å apart. There, at one mean-value k-point, away from Γ, VASP relaxed 26 defect structures with PBEsol, and then, with r²SCAN, the best at each charge that the defect held. A relaxation stops, often at its first step in the second functional, once it is predicted to gain under 4 meV more in the first or 8 meV in the second, and that gain is counted. One that runs out of steps may have up to 50 meV left. The size correction (after Kumagai and Oba) uses a static permittivity of 12 to 23 by axis.", "Only the nearest neighbours are listed, so longer bonds may be left out.", "The remaining notes are on the crystal's structure and ground state.", "A real form can lie above another if it is made at high pressure or temperature. DFT can also misrank two forms, as r²SCAN puts rutile above anatase, and hcp Co above bcc.", "r²SCAN binds monovalent Cu in oxides too weakly against divalent Cu and the metal, by about 0.1 eV for each Cu atom in our test against measurement. So it makes Cu₂O unstable against CuO and Cu, though the real one is stable.", "r²SCAN puts Cu's and Ag's filled d levels too high, so such a compound's gap is typically 0.8 to 1.5 eV too narrow, and can close."], "values": {"host_band_gap_eV": 2.36, "stable_charges": [1, 0], "further_charges_may_be_stable": true, "transition_levels": [{"charges": "+1/0", "above_valence_band_eV": 1.81, "below_conduction_band_eV": 0.55}]}, "structure": {"cell": {"a": 4.999, "b": 6.013, "c": 6.038, "alpha": 109.62, "beta": 91.91, "gamma": 113.13}, "sites": [["Y", "1a", 0, 0, 0], ["Cu", "1f", 0.5, 0, 0.5], ["W", "2i", 0.2439, 0.4799, 0.6714], ["O", "2i", 0.007, 0.255, 0.7868], ["O", "2i", 0.0323, 0.6935, 0.6685], ["O", "2i", 0.457, 0.2958, 0.5242], ["O", "2i", 0.4906, 0.2662, 0.0717]], "relaxed_in": "r²SCAN", "starting_structure": "a calculated one from the Materials Project"}, "ground_state": {"method": "r²SCAN", "program": "our DFT code", "energy_above_hull_meV_per_atom": 21, "magnetic_order": "none"}, "notes_on_the_results": {"notes": ["VASP then ran HSE06 on three of the defect's structures and on the perfect cell, with the atoms held. Those are the states that were stable in r²SCAN or might become so, with any other spin that lay lowest in PBEsol but that neither of the two could hold, and the hybrid hasn't tested any other charge. The valence-band top is the perfect cell's highest level, moved by r²SCAN's step from its k-point to the true top, and the gap of 2.4 eV is HSE06's by our DFT code. These values leave out spin–orbit coupling, which narrows the ground state's gap by 0.03 eV.", "As the Fermi level rises through the gap, the defect's charge goes from +1 to 0. (+1/0) lies 1.81 eV above the valence-band top and 0.55 eV below the conduction-band bottom. No negative state was found to be stable in the gap.", "Counting from the valence-band top, the study from r²SCAN's energies, in the same gap, has (+1/0) at 1.45 eV.", "At a charge of +1, with three unpaired electrons and 92% of the atoms' spin on one Co, it has 6 O at 2.00 to 2.32 Å, where Cu had 2 O at 1.83 Å, and lies 1.1 Å off the site. At a charge of 0, with two unpaired electrons and 90% of the atoms' spin on one Co, it has 6 O at 2.01 to 2.32 Å, where Cu had 2 O at 1.83 Å, and lies 1.3 Å off the site.", "At a charge of +2 the run of a structure that isn't among the stable ones in r²SCAN didn't finish soundly, and is left out.", "At a charge of +2 at least one starting structure didn't settle, or rearranged the whole cell, and is left out. Where Co has a partly filled d or f shell, its levels are less sure, since its structures and spins come from semilocal functionals, and a hybrid too can misplace such a shell. At a charge of +2 a state with two unpaired electrons lay lowest in PBEsol, but had some of its charge in a band. So the one that was kept, with no unpaired electrons, may be an excited state, and that charge more stable than it seems. No run was made at a negative charge, since the search stops where PBEsol shows no level of the defect's own for more electrons, so such a state isn't ruled out.", "The remaining notes are on the crystal's structure and ground state.", "Another structure of this formula, a measured one (COD 2002699) in space group P2/c, lies 6 meV per atom below the crystal."]}, "run_times": {"this_property": ["Our DFT code, r²SCAN single point (12 atoms, 64 k-points): 11 s on 4 vCPUs (Intel Xeon).", "Our DFT code, HSE06 single point with band energies (12 atoms, 120 k-points, bands at 4 k-points): 2.4 min on 16 vCPUs (Intel Xeon).", "Our DFT code, r²SCAN single point with band energies (12 atoms, 150 k-points, bands at 4 k-points): 19 s on 4 vCPUs (Intel Xeon).", "Our DFT code, r²SCAN DFPT Γ-point phonons, permittivity and Born charges with their ground state (12 atoms, 120 k-points, further k-points of its own for the field's response): 53 s on 16 vCPUs (AMD EPYC).", "pydefect, finite-size charge corrections, 22 runs: 1 to 3 s each on 4 vCPUs, summing to 47 s.", "Its runs, timed or not, include those on the perfect crystal, and the semilocal search for the defect's structures."]}}